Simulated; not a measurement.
{"formula": "C8H7NO4S", "space_group": "P-1", "property": "relaxed structure and formation energy", "method": {"name": "r²SCAN+rVV10", "program": "dft", "known_error": "On molecular and organic crystals with hydrogen in our tests, none with a Hubbard U, it put 14 formation energies 0.1 eV per atom below their measured enthalpies, and made volumes 5% too small, on average. Its competing phases and elements may have used any of our builds. Put on one zero, their energies agreed within 0.13 meV per atom in nine of ten, but about one magnetic run in fifty ended in another state."}, "notes": ["The hull is built from a list of measured and predicted phases of these elements, in the same method. Most of those were relaxed by a learned potential and then loosely by DFT, which in a few left the potential's cell as it was.", "The formation energy leaves out zero-point energy, which matters with so much hydrogen.", "The cohesive energy is relative to free atoms, and not to free molecules.", "An organic compound can lie far above the hull and still keep, since its bonds change only over high barriers.", "The groups are judged by their atoms' distances, and leave out bonds to metals.", "A label such as C1 counts that element's sites, in the structure's order.", "The formation energy is relative to graphite, H₂ molecules, O₂ molecules, N₂ molecules and orthorhombic S₈.", "Our list of phases has no other structure of this formula, so none was compared."], "caution": "Some of these results are doubtful; see the notes after them.", "structure": {"cell": {"a": 6.928, "b": 7.83, "c": 7.982, "alpha": 73.85, "beta": 85.46, "gamma": 81.56}, "sites": [["C", "2i", 0.0703, 0.2547, 0.1135], ["C", "2i", 0.1211, 0.0584, 0.2011], ["C", "2i", 0.2099, 0.6772, 0.4367], ["C", "2i", 0.2424, 0.4989, 0.5312], ["C", "2i", 0.2612, 0.8111, 0.5041], ["C", "2i", 0.3275, 0.4548, 0.6925], ["C", "2i", 0.3432, 0.7632, 0.6694], ["C", "2i", 0.378, 0.5862, 0.762], ["H", "2i", 0.0124, 1.0058, 0.7747], ["H", "2i", 0.0596, 0.5806, 0.0808], ["H", "2i", 0.1461, 0.7114, 0.3103], ["H", "2i", 0.2198, 0.998, 0.1129], ["H", "2i", 0.2056, 0.3944, 0.4793], ["H", "2i", 0.3807, 0.8659, 0.7234], ["H", "2i", 0.4433, 0.5499, 0.8874], ["O", "2i", 0.0262, 0.7146, 0.029], ["O", "2i", 0.1161, 0.3735, 0.17], ["O", "2i", 0.3047, 0.1553, 0.7377], ["O", "2i", 0.4608, 0.2332, 0.924], ["N", "2i", 0.3671, 0.2697, 0.7903], ["S", "2i", 0.2354, 0.0394, 0.4017]], "relaxed_in": "r²SCAN+rVV10", "before_relaxation": {"source": "a measured one from the Crystallography Open Database", "space_group": "P-1", "cell": {"a": 7.154, "b": 7.875, "c": 8.035, "alpha": 73.88, "beta": 85.72, "gamma": 80.98}, "sites": [["C", "2i", 0.0671, 0.2528, 0.1163], ["C", "2i", 0.1156, 0.0574, 0.2052], ["C", "2i", 0.208, 0.6776, 0.4387], ["C", "2i", 0.2423, 0.4998, 0.5321], ["C", "2i", 0.2622, 0.8095, 0.5033], ["C", "2i", 0.3307, 0.4565, 0.6888], ["C", "2i", 0.3496, 0.7612, 0.6634], ["C", "2i", 0.3854, 0.5847, 0.7555], ["H", "2i", 0.0009, 0.9997, 0.7678], ["H", "2i", 0.0523, 0.6073, 0.0702], ["H", "2i", 0.1478, 0.7099, 0.3307], ["H", "2i", 0.2004, 0.9974, 0.1292], ["H", "2i", 0.2056, 0.4093, 0.4894], ["H", "2i", 0.3842, 0.851, 0.7085], ["H", "2i", 0.4467, 0.5513, 0.863], ["O", "2i", 0.0284, 0.7178, 0.0248], ["O", "2i", 0.1123, 0.371, 0.1696], ["O", "2i", 0.3042, 0.1576, 0.7382], ["O", "2i", 0.4644, 0.2323, 0.9175], ["N", "2i", 0.3696, 0.2693, 0.7879], ["S", "2i", 0.2318, 0.0389, 0.4017]]}}, "values": {"formation_energy_eV_per_atom": -0.261, "energy_above_hull_meV_per_atom": 351, "cohesive_energy_eV_per_atom": 4.89, "band_gap_eV": 1.92, "gap_is_direct": false, "least_direct_gap_eV": 1.96, "density_g_per_cm3": 1.72, "volume_Å3_per_atom": 9.79, "magnetic_order": "none", "covalent_groups_of_non_metals_per_formula_unit": {"C8H7NO4S": 1}, "dimensions_of_bonding": 0, "is_polar": false, "nearest_neighbours_Å": {"H–O": 1.01, "C–H": 1.08, "C–O": 1.23, "O–N": 1.23, "C–C": 1.37, "C–S": 1.74}, "neighbours": {"C1": "2 O at 1.23 and 1.31 Å (124° apart) and 1 C at 1.50 Å", "C2": "2 H at 1.09 and 1.10 Å (109° apart), 1 C at 1.50 Å and 1 S at 1.80 Å (C–C–S 108°)", "C3, C4, C7 and C8": "1 H at 1.08 Å and 2 C at 1.37 to 1.41 Å (C–C–C 119 to 120°)", "C5": "2 C at 1.40 and 1.41 Å (120° apart) and 1 S at 1.74 Å", "C6": "2 C at 1.39 Å and 1 N at 1.44 Å", "H1, H3, H4, H5, H6 and H7": "1 C at 1.08 to 1.10 Å", "H2": "1 O at 1.01 Å, facing 1 O at 1.58 Å (O–H···O 177°)", "O1": "1 H at 1.01 Å and 1 C at 1.31 Å", "O2": "1 C at 1.23 Å", "O3 and O4": "1 N at 1.23 to 1.24 Å", "N": "2 O at 1.23 and 1.24 Å (123° apart) and 1 C at 1.44 Å", "S": "2 C at 1.74 and 1.80 Å (104° apart)"}, "lowest_mixture_of_other_formulas": [{"formula": "NH4HCO3", "space_group": "Pccn", "share_of_atoms": 0.476, "formation_energy_eV_per_atom": -0.965, "structure_is_from": "the Materials Project"}, {"formula": "C", "share_of_atoms": 0.333}, {"formula": "H2O", "space_group": "R-3", "share_of_atoms": 0.143, "formation_energy_eV_per_atom": -1.067, "structure_is_from": "the Materials Project"}, {"formula": "S", "share_of_atoms": 0.048}], "energy_above_that_mixture_meV_per_atom": 351}, "measured": ["Measured at 150 K: a = 7.154 Å, b = 7.875 Å, c = 8.035 Å, α = 73.88°, β = 85.72° and γ = 80.98° (Glidewell et al., Acta Crystallographica C, 2002; COD 2012655). The relaxed volume is 4.2% smaller. In the measured cell, the relaxed fractional coordinates put every atom but H within 0.08 Å of its measured place, and every H within 0.21 Å. A measured place of H is often rough, above all where it was found with X-rays, which hardly see H and put it too near the atom that it is bonded to.", "Measured: volume 10.22 Å³/atom (150 K, diffraction)."], "notes_on_the_results": {"notes": ["DFT reaches this structure both by itself and after a learned potential has taken the relaxation's first steps. No distortion of lower symmetry was looked for, except any that an order of spins or orbitals brings, so the crystal may be unstable against one.", "The strongest bonds, judged by their lengths, form separate C₈H₇O₄NS groups, and the shortest contact between those is H–O at 1.58 Å. Between atoms other than H it is O–O at 2.60 Å.", "No moments survive from a start with parallel spins.", "The band gap is indirect, from the zone-boundary point k = (0.5, 0, 0) to a point near k = (0.39, −0.17, 0.29). The least direct gap lies at the zone-boundary point k = (0.5, 0, 0.5). Here k is in the reciprocal axes of the conventional cell.", "In our tests on crystals of molecules, so narrow a gap in r²SCAN+rVV10 was typically 25 to 40% narrower than HSE06's, which may itself be too narrow."]}, "run_times": {"relaxation_and_ground_state": ["The learned potential PET-MAD, first guess at the structure, which DFT may not use (42 atoms): 30 s on 4 vCPUs (AMD EPYC).", "r²SCAN+rVV10 single point, 2 runs (42 atoms, spin-polarised): 11 s (24 k-points) and 13 s (3×3×3 k-mesh) on 16 vCPUs.", "r²SCAN+rVV10 relaxation, 4 runs (42 atoms): from 9 s (24 k-points, 2 steps) to 26 s (3×3×3 k-mesh, 15 steps) on 16 vCPUs (AMD EPYC), summing to 69 s.", "r²SCAN+rVV10 single point with band energies, 2 runs (42 atoms, 24 k-points): 12 s (bands at 59 k-points) and 15 s (bands at 105 k-points) on 16 vCPUs (AMD EPYC).", "Together these used 34 vCPU-minutes."]}}